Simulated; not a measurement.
{"formula": "ThGeS4", "space_group": "I4_1/amd", "property": "spin–orbit splittings at the band edges", "method": {"name": "r²SCAN with spin–orbit coupling", "program": "dft", "known_error": "In our tests on 11 semiconductors with no atom heavier than tellurium, r²SCAN's split-off energies were typically 5% under the measured ones (in Carrier and Wei, arXiv:cond-mat/0403409), while its gaps are usually too narrow, and its spin splittings have had only one test against measurement (Sakano et al., arXiv:1205.3005)."}, "notes": ["The bands, and so the gap, were made self-consistent with spin–orbit coupling, with no atom moved.", "The crystal has an inversion, which with time reversal keeps every level twofold, so no band's spins are split.", "Coordinates of k are in the reciprocal axes of the conventional cell.", "The remaining notes are on the crystal's structure and ground state.", "The gap in r²SCAN+rVV10 is typically 20 to 30% too narrow, by our tests."], "values": {"r²SCAN_gap_without_the_coupling_eV": 1.27, "r²SCAN_gap_with_the_coupling_eV": 1.28, "valence_top_at": "near k = (0, 0, 0.33)", "conduction_bottom_at": "Γ", "valence_spin_splitting_meV": 0, "valence_spin_splitting_coefficient_α_eV_Å": 0, "conduction_spin_splitting_meV": 0, "conduction_spin_splitting_coefficient_α_eV_Å": 0}, "structure": {"origin_choice": 2, "cell": {"a": 8.934, "c": 7.704}, "sites": [["Th", "4a", 0, 0.75, 0.125], ["Ge", "4b", 0, 0.25, 0.375], ["S", "16h", 0, 0.0676, 0.1823]], "relaxed_in": "r²SCAN+rVV10", "starting_structure": "a calculated one from the Alexandria database"}, "ground_state": {"method": "r²SCAN+rVV10", "program": "dft", "energy_above_hull_meV_per_atom": 80, "magnetic_order": "none"}, "notes_on_the_results": {"notes": ["Without the coupling, neither edge is a threefold level that lies clear of the other bands, so no split-off energy is given."]}, "run_times": {"this_property": ["r²SCAN single point, 2 runs (12 atoms): 8 s (3×3×3 k-mesh) and 11 s (5×5×5 k-mesh) on 4 vCPUs (Intel Xeon).", "r²SCAN single point with band energies, 2 runs (12 atoms, 3×3×3 k-mesh): 5 s (bands at 8 k-points) and 9 s (bands at 37 k-points) on 4 vCPUs (Intel Xeon).", "r²SCAN+SOC single point with band energies (12 atoms, 3×3×3 k-mesh, with a search for the band edges over many further k-points): 7 s on 16 vCPUs (Intel Xeon).", "Together these used 4.1 vCPU-minutes."]}}